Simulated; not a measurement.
{"formula": "ErCuS2", "space_group": "Pnma", "property": "dielectric response", "method": {"name": "r²SCAN perturbation theory, at 0 K", "program": "our DFT code", "known_error": "In our tests against measurements, in r²SCAN, electronic permittivities over 5, in transition metals' compounds, were typically 16% too high (12 crystals), and static ones under 20 in those compounds were 13% off (10, mostly measured at room temperature), but no tested crystal had 4f in the core without being an oxide."}, "notes": ["Our six compounds of Cu had electronic permittivities 15 to 38% too high.", "The indices and the reflectance, at normal incidence, hold well below the gap and above the vibrations, and the polarisability is by Clausius and Mossotti's relation. A single permittivity is a mean over directions, and the single index and the reflectance follow from the mean electronic permittivity. The principal indices are listed lowest first, and the birefringence is their spread.", "Tensors have x along a and y in the plane of a and b, and a Born tensor is that of the atom at its site's listed position, with a row for each direction of the field. An element's sites are numbered in the structure's order.", "The listed frequencies are harmonic, at Γ and transverse, with each degenerate set given once. Stability away from Γ wasn't calculated.", "The remaining notes are on the crystal's structure and ground state.", "Er is calculated as trivalent, with its 4f electrons held in the core, so their moment and levels are left out. Its PAW file is pslibrary's, regenerated with an added f projector that was set by agreement with VASP.", "r²SCAN puts Cu's and Ag's filled d levels too high, so such a compound's gap is typically 0.6 to 1.1 eV too narrow, and can close."], "structure": {"cell": {"a": 13.278, "b": 3.911, "c": 6.214}, "sites": [["Er", "4c", 0.1341, 0.25, 0.0003], ["Cu", "4c", 0.4556, 0.25, 0.1215], ["S", "4c", 0.2956, 0.25, 0.2595], ["S", "4c", 0.4603, 0.25, 0.744]], "relaxed_in": "r²SCAN", "starting_structure": "a measured one from the Crystallography Open Database"}, "values": {"static_permittivity": 14.4, "electronic_permittivity": 7.12, "ionic_permittivity": 7.29, "refractive_index": 2.67, "principal_refractive_indices": [2.552, 2.724, 2.726], "birefringence": 0.175, "reflectance_below_the_gap": 0.207, "electronic_polarisability_Å3_per_formula_unit": 12.9, "static_permittivity_tensor": [[13.8, 0, 0], [0, 16.1, 0], [0, 0, 13.3]], "electronic_permittivity_tensor": [[6.51, 0, 0], [0, 7.42, 0], [0, 0, 7.43]], "born_charges_e": [{"site": "Er", "mean": 4.13, "tensor": [[4.03, 0, 0.27], [0, 4.41, 0], [0.36, 0, 3.95]]}, {"site": "Cu", "mean": 0.62, "tensor": [[0.55, 0, -0.03], [0, 0.76, 0], [-0.02, 0, 0.55]]}, {"site": "S1", "mean": -2.43, "tensor": [[-2.56, 0, -1.07], [0, -2.46, 0], [-0.98, 0, -2.26]]}, {"site": "S2", "mean": -2.32, "tensor": [[-2.02, 0, -0.26], [0, -2.7, 0], [-0.08, 0, -2.24]]}], "infrared_active_frequencies_cm-1": [65, 68, 76, 90, 100, 124, 147, 194, 208, 219, 242, 243, 244, 255, 272, 330, 350], "permittivity_that_each_adds": [0.05, 0.03, 0.19, 0.64, 0.14, 0.09, 0.12, 2.79, 1.26, 1.12, 0.1, 0.09, 0.13, 0.06, 0.18, 0.13, 0.18], "other_optical_frequencies_cm-1": [36, 53, 63, 68, 69, 78, 79, 84, 84, 87, 92, 105, 129, 139, 200, 215, 231, 232, 237, 239, 242, 242, 246, 247, 320, 320, 327, 370], "highest_polar_longitudinal_frequency_cm-1": 372}, "ground_state": {"method": "r²SCAN", "program": "our DFT code", "energy_above_hull_meV_per_atom": 0, "magnetic_order_without_4f_moments": "none"}, "notes_on_the_results": {"notes": ["Of the 7.29 that the ions add to the mean permittivity, 2.79 comes from the vibration at 194 cm⁻¹ (kinetic energy 79% S and 17% Er), 1.26 from that at 208 cm⁻¹ (77% S and 16% Cu) and 1.12 from that at 219 cm⁻¹ (72% S, 17% Cu and 10% Er). The lowest vibration that adds 0.1 or more is at 76 cm⁻¹ (81% Cu and 17% S), and adds 0.19. The polar vibrations' mean frequency, weighted by what each adds and taken over inverse squares, is 162 cm⁻¹. That leaves out those under 76 cm⁻¹, which together add only 0.08.", "The lowest optical vibration's kinetic energy is 53% Er, 30% Cu and 17% S, and the highest one's 92% S.", "The structure's symmetry forbids piezoelectricity."]}, "run_times": {"this_property": ["Our DFT code, r²SCAN DFPT Γ-point phonons, permittivity and Born charges with their ground state (16 atoms, 48 k-points, 384-point k-mesh for the field's response in a reduced basis): 8.5 min on 16 vCPUs (AMD EPYC)."]}}